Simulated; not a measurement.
{"formula": "BaAg2VSe3S", "space_group": "P1", "property": "surface energy and work function", "of": {"face": "(1 0 0)", "terminations": ["half a plane of Ba, with Se at 0.74 Å beneath it as cut", "half a plane of Ba, with S at 0.71 Å beneath it as cut"]}, "method": {"name": "r²SCAN+rVV10 on a slab", "program": "dft", "known_error": "In our r²SCAN tests on four faces of Fe and Ni, work functions were 0.25 to 1.0 eV too low, and Fe's mean surface energy matched measurement; other magnets' are untested."}, "notes": ["The slab was started in the crystal's magnetic order, and no other was tried at the face.", "The surface stress is rough: in our test on one face of a metal, it went from 0.8 to 1.9 N/m with the mesh and the thickness.", "The moments are sizes, for each element's outermost atoms, however deep those lie. Each is within a sphere whose radius is about 0.4 of its atom's shortest bond, so a change in that bond at the face changes the value by that alone.", "The cut leaves half of one plane on each side, and a face that ends in a whole plane can have very different values.", "The slab's two sides differ, so its energy and stress are their means, and any pair of numbers is in the order of the terminations.", "The slab is bare and stoichiometric. A learned potential (PET-OMat) chose its cut and starting positions, from which r²SCAN+rVV10 relaxed it, with its middle held. A reconstruction may have been missed, and no other thickness was tried.", "The remaining notes are on the crystal's structure and ground state.", "Without a U, r²SCAN+rVV10 can turn an insulating sulfide or selenide with moments into a metal, as r²SCAN did GaV₄S₈ in our tests, though most such metals had no gap in HSE06 either.", "r²SCAN+rVV10 can give a metal moments that are too large, or that the real one lacks, and can choose the wrong order."], "structure": {"cell": {"a": 6.395, "b": 6.406, "c": 6.444, "alpha": 115.96, "beta": 111.51, "gamma": 100.64}, "sites": [["Ag", "1a", 0, 0, 0], ["Ag", "1a", 0.3429, 0.3703, 0.0054], ["Ba", "1a", 0.6767, 0.183, 0.4891], ["V", "1a", 0.1918, 0.6607, 0.4727], ["Se", "1a", 0.1515, 0.029, 0.4961], ["Se", "1a", 0.2168, 0.7072, 0.8686], ["Se", "1a", 0.8138, 0.328, 0.1009], ["S", "1a", 0.5454, 0.6626, 0.4988]], "relaxed_in": "r²SCAN+rVV10", "starting_structure": "a calculated one from the Open Quantum Materials Database", "slab": {"atoms": 32, "thickness_A": 10.8, "surface_cell": {"a": 6.81, "b": 10.89, "gamma": 89.6}}}, "values": {"mean_surface_energy_J_per_m2": 0.55, "work_function_eV": [3.4, 3.36], "mean_tensile_surface_stress_averaged_over_directions_N_per_m": 0.1, "outer_atoms_move_out_from_slab_middle_A": [{"Ba": -0.41}, {"Ba": -0.41}], "moment_within_spheres_of_topmost_atoms_μB": [{"V": 1.02}, {"V": 0.98}], "their_moment_within_spheres_in_the_crystal_μB": [{"V": 1.04}, {"V": 1.04}]}, "ground_state": {"method": "r²SCAN+rVV10", "program": "dft", "energy_above_hull_meV_per_atom": 71, "magnetic_order": "ferromagnetic"}, "notes_on_the_results": {"notes": ["The cut breaks 8.1 Ba–Se (3.34 to 3.39 Å), 2.7 Ag–S (2.87 Å), 2.7 Ag–Se (2.93 Å) and 2.7 Ba–S (3.31 to 3.32 Å) bonds per nm², for the two new faces together.", "Another cut of this face gives 0.59 J/m², as the mean of its two sides."]}, "run_times": {"this_property": ["The learned potential PET-OMat, first guess at the structure, which DFT may not use (8 atoms): 10 s on 4 vCPUs (Intel Xeon).", "The learned potential PET-OMat, screening and relaxations of candidate slabs, 3 runs (at most 96 atoms): from 46 s (1 face) to 3.7 min (13 faces) on 16 vCPUs, summing to 5.5 min.", "r²SCAN+rVV10 relaxation in a fixed cell, 5 runs (spin-polarised, cell with vacuum): from 58 s (16 atoms, 36 k-points, 6 steps) to 8.1 min (32 atoms, 24 k-points, 6 steps) on 16 vCPUs, summing to 23 min.", "r²SCAN+rVV10 single point, 10 runs (spin-polarised): from 50 s (16 atoms, 81 k-points, cell with vacuum) to 7.2 min (16 atoms, 480 k-points) on 16 vCPUs, summing to 30 min.", "r²SCAN+rVV10 single point with band energies, 2 runs (16 atoms, 81 k-points, bands at 20 k-points, spin-polarised, cell with vacuum): 80 s to 2.5 min each on 16 vCPUs.", "Together these used 17 vCPU-hours.", "These runs were for 5 cuts of its faces together."]}}